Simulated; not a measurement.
{"formula": "MgTi3V5O16", "space_group": "P1", "property": "surface energy and work function", "of": {"face": "(0 0 1)", "terminations": ["O (out of 3 O), with V at 1.27 Å beneath it as cut", "2 O (out of 3 O), with O at 0.21 Å beneath it as cut"]}, "method": {"name": "r²SCAN on a slab", "program": "dft", "known_error": "In our r²SCAN tests on four faces of Fe and Ni, work functions were 0.25 to 1.0 eV too low, and Fe's mean surface energy matched measurement; other magnets' are untested."}, "notes": ["The slab was started in the crystal's magnetic order, and no other was tried at the face.", "The surface stress is rough: in our test on one face of a metal, it went from 0.8 to 1.9 N/m with the mesh and the thickness.", "The moments are sizes, for each element's outermost atoms, however deep those lie. Each is within a sphere whose radius is about 0.4 of its atom's shortest bond, so a change in that bond at the face changes the value by that alone.", "The cut shares one plane's atoms unevenly between the two sides, and a face that ends in a whole plane can have very different values.", "The cut breaks 13.4 V–O (2.01 to 2.06 Å) bonds per nm², for the two new faces together.", "The slab's two sides differ, so its energy and stress are their means, and any pair of numbers is in the order of the terminations.", "In r²SCAN+U (U = 1.4 eV on Ti and 1 eV on V) the crystal has a gap of 0.44 eV. Here it's relaxed and cut without the U, which our slabs keep only for closed shells, or for magnets with a clear gap. The slab's d or f electrons may still have settled in other orbitals than the crystal's, which isn't checked directly.", "The slab's atoms weren't shaken in DFT, so any distortion that orders the orbitals at the face may have been missed. In our tests with a U on six faces whose ions have a choice of orbitals, shaking lowered two surface energies, by 12 and 23%.", "The slab is bare and stoichiometric. A learned potential (PET-OMat) chose its cut and starting positions, from which r²SCAN relaxed it, with its middle held. A reconstruction may have been missed, and no other thickness was tried.", "The remaining notes are on the crystal's structure and ground state.", "Without a U, r²SCAN can turn an insulating oxide or halide with moments into a metal.", "r²SCAN can give a metal moments that are too large, or that the real one lacks, and can choose the wrong order."], "caution": "Some of these results are doubtful; see the notes after them.", "structure": {"cell": {"a": 5.853, "b": 5.844, "c": 9.04, "alpha": 89.39, "beta": 88.79, "gamma": 60.78}, "sites": [["Mg", "1a", -0.0009, -0.0037, -0.0072], ["Ti", "1a", 0.5046, -0.0052, 0.8119], ["Ti", "1a", 0.8631, 0.7948, 0.3381], ["Ti", "1a", 1.0037, 0.5052, 0.8124], ["V", "1a", 0.0191, 1.0102, 0.5906], ["V", "1a", 0.3348, 0.3258, 0.1046], ["V", "1a", 0.3474, 0.8248, 0.3138], ["V", "1a", 0.5061, 0.4955, 0.8126], ["V", "1a", 0.8166, 0.3218, 0.325], ["O", "1a", 0, 0.9842, 0.209], ["O", "1a", 0.0096, 0.4721, 0.2189], ["O", "1a", 0.148, 0.1304, 0.4505], ["O", "1a", 0.1513, 0.7008, 0.4489], ["O", "1a", 0.1928, 0.1822, 0.9512], ["O", "1a", 0.187, 0.6217, 0.9498], ["O", "1a", 0.3245, 0.8382, 0.7154], ["O", "1a", 0.3391, 0.3233, 0.7085], ["O", "1a", 0.4983, 0.4816, 0.2153], ["O", "1a", 0.4805, 0.9973, 0.2146], ["O", "1a", 0.6258, 0.1856, 0.9502], ["O", "1a", 0.6645, 0.654, 0.4262], ["O", "1a", 0.6735, 0.6661, 0.9209], ["O", "1a", 0.7199, 0.135, 0.4492], ["O", "1a", 0.8552, 0.3117, 0.7166], ["O", "1a", 0.8473, 0.8375, 0.7116]], "relaxed_in": "r²SCAN", "starting_structure": "a calculated one from the Alexandria database", "slab": {"atoms": 50, "thickness_A": 18.1, "surface_cell": {"a": 5.85, "b": 5.84, "gamma": 60.8}}}, "values": {"mean_surface_energy_J_per_m2": 0.65, "work_function_eV": [6.58, 5.9], "mean_tensile_surface_stress_averaged_over_directions_N_per_m": -0.7, "outer_atoms_move_out_from_slab_middle_A": [{"O": 0.12}, {"O": -0.08}], "moment_within_spheres_of_topmost_atoms_μB": [{"V": 0.63}, {"V": 0.79}], "their_moment_within_spheres_in_the_crystal_μB": [{"V": 0.89}, {"V": 0.94}]}, "ground_state": {"method": "r²SCAN", "program": "dft", "energy_above_hull_meV_per_atom": 79, "magnetic_order": "ferromagnetic", "kind_of_order_is_decided_in_this_method": false}, "notes_on_the_results": {"notes": ["Relaxing moves O atoms by up to 1.6 Å, so the values are of a face that has rearranged, and may no longer end as it was cut.", "The remaining notes are on the crystal's structure and ground state.", "The magnetic order is undecided, since the lowest states are too close to rank with confidence."]}, "run_times": {"this_property": ["The learned potential PET-OMat, first guess at the structure, which DFT may not use (25 atoms): 12 s on 4 vCPUs (AMD EPYC).", "The learned potential PET-OMat, screening and relaxations of candidate slabs, 4 runs: from 2.2 min (at most 96 atoms, 1 face) to 9.9 min (at most 96 atoms, 12 faces) on 16 vCPUs (AMD EPYC), summing to 21 min.", "r²SCAN relaxation in a fixed cell, 3 runs (spin-polarised, cell with vacuum): from 12 min (50 atoms, 49 k-points, 10 steps) to 17 min (75 atoms, 28 k-points, 12 steps) on 16 vCPUs (Intel Xeon), summing to 42 min.", "r²SCAN single point, 6 runs (spin-polarised): from 5.4 min (25 atoms, 780 k-points) to 14 min (75 atoms, 60 k-points, cell with vacuum) on 16 vCPUs, summing to 55 min.", "Together these used 31 vCPU-hours.", "These runs were for 3 cuts of its faces together."]}}